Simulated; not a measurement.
{"formula": "Pb5ZrTi4O15", "space_group": "Cmm2", "property": "point defect", "of": {"defect": "Ti on Zr's site"}, "method": {"name": "DD-RSH-CAM supercell at one k-point, with the atoms held where r²SCAN left them after a search in PBEsol, and corrected for its size", "program": "Our DFT code for the hybrid's energies, with VASP 6.6.1 for the search and the defect's orbitals, our DFT code for the band gap and the permittivities, and pydefect 0.10.1 for the correction", "known_error": "This sort of defect wasn't checked systematically, but donors' levels deeper than 0.1 eV were 0.4 eV from measured ones on average, and anion vacancies' 0.2 eV. Those checks against measurement, and any on this hybrid's levels in the notes, took its energies from VASP, and weren't repeated with our DFT code's, which are used here."}, "notes": ["Charges from +2 to −2 were calculated, in a supercell of 100 atoms whose images lie 10.4 Å apart. There, at one mean-value k-point, away from Γ, VASP relaxed 16 defect structures with PBEsol, and then, with r²SCAN, the best at each charge that the defect held. A relaxation stops, often at its first step in the second functional, once it is predicted to gain under 4 meV more in the first or 8 meV in the second, and that gain is counted. One that runs out of steps may have up to 50 meV left. The size correction (after Kumagai and Oba) uses a static permittivity of 19 to 84 by axis.", "An electron that might trap itself beside it wasn't sought. This Ti has no valence electron left to give once the defect's charge is 0, so at +2 the further holes are on the host's atoms. Only the nearest neighbours are listed, so longer bonds may be left out.", "The remaining notes are on the crystal's structure and ground state.", "The gap in r²SCAN is typically 20 to 30% too narrow, by our tests."], "caution": "Some of these results are doubtful; see the notes after them.", "structure": {"cell": {"a": 5.526, "b": 27.645, "c": 4.381}, "sites": [["Pb", "2a", 0, 0, 0], ["Pb", "4e", 0, 0.2004, -0.0056], ["Pb", "4e", 0, 0.3974, 0.9962], ["Zr", "2b", 0, 0.5, 0.4433], ["Ti", "4e", 0, 0.1025, 0.4478], ["Ti", "4e", 0, 0.2991, 0.4461], ["O", "2b", 0, 0.5, 0.8924], ["O", "4c", 0.25, 0.25, 0.3507], ["O", "4e", 0, 0.103, 0.8459], ["O", "4e", 0, 0.2997, 0.8443], ["O", "8f", 0.2403, 0.0529, 0.3517], ["O", "8f", 0.2484, 0.3485, 0.3477]], "relaxed_in": "r²SCAN", "starting_structure": "a calculated one from the Materials Project"}, "values": {"host_band_gap_eV": 3.92, "stable_charges": null, "transition_levels": [{"charges": "+2/0", "above_valence_band_eV": null, "below_conduction_band_eV": null}, {"charges": "0/-1", "above_valence_band_eV": 3.61, "below_conduction_band_eV": 0.3}]}, "ground_state": {"method": "r²SCAN", "program": "our DFT code", "energy_above_hull_meV_per_atom": 10, "magnetic_order": "none"}, "notes_on_the_results": {"notes": ["VASP then ran DD-RSH-CAM on four of the defect's structures and on the perfect cell, with the atoms held. Those are the states that were stable in r²SCAN or might become so, with any other spin that lay lowest in PBEsol but that neither of the two could hold, and the hybrid hasn't tested any other charge. The valence-band top is the perfect cell's highest level, moved by r²SCAN's step from its k-point to the true top, and the gap of 3.9 eV is DD-RSH-CAM's by our DFT code. These values leave out spin–orbit coupling, which narrows the ground state's gap by 0.03 eV. DD-RSH-CAM's share of exact exchange falls from 100% at short range to 17% at long range, which is the inverse of the crystal's electronic permittivity, and is half way between at 0.3 Å. Where a band edge is made of d levels whose shell isn't full, DD-RSH-CAM's gap can be far too wide: by 1 to 3 eV in the monoxides from MnO to NiO (Liu et al., 2020, J. Phys.: Condens. Matter 32, 015502). In our tests it is 0.7 eV too wide in TiO₂, whose shell is empty, and in LiCoO₂, whose cobalt has no moment, it is 6.5 eV where HSE06 gives 4.2. Our DFT code then ran each of VASP's DD-RSH-CAM supercells again, with its own PAW files, starting from VASP's spins, and sought no other spin. The hybrid's energies and forces, the potentials for its size corrections and the perfect cell's levels are all our DFT code's. VASP's runs give only the shapes and heights of the defect's orbitals, which decide whether a state counts, and the atoms' shares of the spin.", "The study in r²SCAN has these doubts. At a charge of +2, but for the move of the valence-band top to HSE06's, holes are bound hardly more deeply than in the perfect crystal, if at all, and may lie on the host. So that charge isn't counted. Whether a charge more positive than 0 is stable isn't known, since that turns on an energy that this method can't give. The hybrid ran only on its structures, so a level beside a charge of +2 isn't settled here either.", "As the Fermi level rises through the gap, the defect's charge seems to go from +2 to 0, then −1. (+2/0) isn't settled, and came out 0.30 eV above the valence-band top and 3.62 eV below the conduction-band bottom. It takes more than one electron at once (negative U), and there the charge +1 lies 0.25 eV higher. (0/−1) lies 3.61 eV above the valence-band top and 0.30 eV below the conduction-band bottom.", "Counting from the valence-band top, the study from r²SCAN's energies, in HSE06's gap of 3.2 eV, has (+2/0) at 0.01 eV. That puts (+2/0) 3.20 eV below HSE06's conduction-band bottom. Not all of that study's levels are settled.", "At a charge of 0, it has 5 O at 1.78 to 2.00 Å, where Zr had 5 O at 1.97 to 2.09 Å. At a charge of −1, with one unpaired electron and 66% of the atoms' spin on one Ti, it has 5 O at 1.79 to 2.00 Å, where Zr had 5 O at 1.97 to 2.09 Å. At a charge of +2, it has 5 O at 1.77 to 2.02 Å, where Zr had 5 O at 1.97 to 2.09 Å.", "At a charge of −1, DD-RSH-CAM leaves a force of 2.4 eV/Å, net of any in the perfect cell, on an atom, so that state might gain up to some tenths of an eV by relaxing.", "Where Ti has a partly filled d or f shell, its levels are less sure, since its structures and spins come from semilocal functionals, and a hybrid too can misplace such a shell. That near the valence-band top, and at so high a charge, (+2/0) may not lie in the gap at all, given the error of the correction for the cell's size."]}, "run_times": {"this_property": ["Our DFT code, r²SCAN DFPT permittivity and Born charges with their ground state (25 atoms, 30 k-points, further k-points of its own for the field's response): 47 s on 16 vCPUs (AMD EPYC).", "Our DFT code, RPA@r²SCAN dielectric matrix at one q-point with its ground state (25 atoms, 6 k-points, 1,396 empty bands, 150 eV screening cutoff): 2.6 min on 16 vCPUs (AMD EPYC).", "Our DFT code, DD-RSH-CAM single point (25 atoms, 30 k-points): 2.3 min on 16 vCPUs (AMD EPYC).", "Our DFT code, DD-RSH-CAM's screened stand-in single point with band energies (25 atoms, 30 k-points, bands at 4 k-points): 4.0 min on 16 vCPUs (AMD EPYC).", "Our DFT code, r²SCAN single point (25 atoms, 30 k-points): 22 s on 4 vCPUs (AMD EPYC).", "Our DFT code, HSE06 single point with band energies (25 atoms, 30 k-points, bands at 4 k-points): 4.1 min on 16 vCPUs (AMD EPYC).", "Our DFT code, r²SCAN single point with band energies (25 atoms, 72 k-points, bands at 4 k-points): 44 s on 4 vCPUs (AMD EPYC).", "Our DFT code, r²SCAN DFPT Γ-point phonons, permittivity and Born charges with their ground state (25 atoms, 30 k-points, further k-points of its own for the field's response): 2.4 min on 16 vCPUs (AMD EPYC).", "Our DFT code, r²SCAN DFPT Γ-point phonons with their ground state (25 atoms, 100 k-points): 3.1 min on 16 vCPUs (AMD EPYC).", "pydefect, finite-size charge corrections, 24 runs: 2 to 10 s each on 4 vCPUs, summing to 94 s.", "pydefect, finite-size charge corrections, 3 runs: 3 to 5 s each on 16 vCPUs (AMD EPYC), summing to 12 s.", "Our DFT code, DD-RSH-CAM single point of a supercell, 5 runs (100 atoms, 1 k-point): from 2.0 min to 13 min (spin-polarised) on 16 vCPUs (Intel Xeon), summing to 28 min.", "Its runs, timed or not, include those on the perfect crystal, and the semilocal search for the defect's structures."]}}